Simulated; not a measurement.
{"formula": "Co5Ga2As", "space_group": "Pbam", "property": "altermagnetism and spin splitting", "method": {"name": "r²SCAN", "program": "dft", "known_error": "Its classing of a given order agreed with a second analysis for all 137 antiferromagnets in our tests, so it is as sure as the calculated order and structure."}, "notes": ["The remaining notes are on the crystal's structure and ground state.", "r²SCAN puts the magnetic metals Cr, Fe and Co too low in energy beside many of their compounds, so one that has been made can seem unstable, most of all where that element is among its competing phases.", "r²SCAN can give a metal moments that are too large, or that the real one lacks, and can choose the wrong order."], "values": {"is_altermagnet": false, "largest_spin_moment_within_a_sphere_μB": 1.42, "best_other_order_less_best_altermagnet_meV_per_magnetic_atom": -106}, "structure": {"cell": {"a": 4.993, "b": 9.658, "c": 3.853}, "sites": [["Co", "2a", 0, 0, 0], ["Co", "4g", 0.1073, 0.2587, 0], ["Co", "4h", 0.1664, 0.6005, 0.5], ["Ga", "4h", 0.1371, 0.8508, 0.5], ["As", "2c", 0, 0.5, 0]], "relaxed_in": "r²SCAN", "starting_structure": "a calculated one, made by putting other elements into a structure from the Materials Project or the Crystallography Open Database and relaxing it with the learned potential PET-OMat"}, "ground_state": {"method": "r²SCAN", "program": "dft", "energy_above_hull_meV_per_atom": 104, "magnetic_order": "antiferromagnetic"}, "notes_on_the_results": {"notes": ["In the calculated order, spins are parallel out to 3.82 Å, and opposed in all of the Co1–Co1 pairs at 3.85 Å and in all of the Co2–Co2 pairs at 3.85 Å. An element's sites are numbered as they come in the structure. The real crystal's pattern can be another.", "It isn't an altermagnet, since a translation takes one spin's atoms to the other's, which makes the two spins' bands the same at every k-point. Of the orders that were searched, the best altermagnet lies 106 meV per magnetic atom higher. That compares the best order of each sort on the structure and k-points of the search's rougher runs, and so leaves out what each gains by relaxing."]}}